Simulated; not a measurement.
{"formula": "CmB4O8", "space_group": "C2/c", "property": "relaxed structure and formation energy", "method": {"name": "r²SCAN", "program": "dft", "known_error": "On compounds of Pa to Cm in our tests, with or without rVV10, it missed over 50 measured formation enthalpies by 0.07 to 0.08 eV per atom and 147 volumes by 2.2% on average."}, "notes": ["DFT took every step of the relaxation. No distortion of lower symmetry was looked for, except any that an order of spins or orbitals brings, so the crystal may be unstable against one.", "The values with spin–orbit coupling rest on a further run, with no atom moved and the spins started along c. All the others leave it out. With Pa to Cm we haven't tested the coupling's effect on the formation energy against measurement, and it can differ much between functionals and between programs.", "The hull is built from a list of measured and predicted phases of these elements, in the same method. Most of those were relaxed by a learned potential and then loosely by DFT, which in a few left the potential's cell as it was.", "In our tests the cohesive energies of Th to Cm missed by up to 1 eV per atom.", "The density takes Cm's mass number as 247.", "The states at the Fermi level are averaged over about 0.1 eV.", "A label such as B1 counts that element's sites, in the structure's order.", "Our list of phases has no other structure of this formula, so none was compared.", "Nearly all the compounds of Cm from which the hull is built are copies of like elements' compounds, so a missing competing phase is likelier than usual.", "A partly filled 5f shell has several states in r²SCAN, and a calculation can end in one that is up to 0.1 eV per atom above the lowest, with another gap and another ranking of the magnetic orders.", "The moments on curium are the spins alone, without the orbital moment, which opposes the spin and is usually as large or larger. The real moments on curium, and their order, may be quite different, or they may vanish.", "Curium has no stable isotope, so this crystal is radioactive.", "r²SCAN can choose the wrong magnetic order in a metal."], "structure": {"cell": {"a": 15.966, "b": 4.219, "c": 7.295, "beta": 114.14}, "sites": [["Cm", "4e", 0, 0.1663, 0.25], ["B", "8f", 0.1404, 0.3102, 0.9952], ["B", "8f", 0.1955, 0.198, 0.7064], ["O", "8f", 0.0516, 0.2395, 0.9945], ["O", "8f", 0.1333, 0.1945, 0.8029], ["O", "8f", 0.1549, 0.3521, 0.5133], ["O", "8f", 0.2161, 0.1429, 0.1688]], "relaxed_in": "r²SCAN", "before_relaxation": {"source": "a guess, made by putting other elements into another crystal's structure, with its cell estimated from like compounds, by learned potentials and a fit to DFT's volumes", "space_group": "C2/c", "cell": {"a": 15.921, "b": 4.221, "c": 7.257, "beta": 114.17}, "sites": [["Cm", "4e", 0, 0.1507, 0.25], ["B", "8f", 0.14, 0.314, 0.9954], ["B", "8f", 0.195, 0.1952, 0.7044], ["O", "8f", 0.0518, 0.2298, 0.996], ["O", "8f", 0.1322, 0.1957, 0.802], ["O", "8f", 0.1543, 0.3487, 0.5109], ["O", "8f", 0.2163, 0.1463, 0.1693]]}}, "values": {"formation_energy_eV_per_atom": -2.652, "energy_above_hull_meV_per_atom": 81, "cohesive_energy_eV_per_atom": 6.6, "band_gap_eV": 0.0, "states_at_fermi_level_per_eV_per_atom": 0.25, "unenhanced_sommerfeld_coefficient_mJ_per_K2_per_mol_of_atoms": 0.58, "density_g_per_cm3": 6.2, "volume_Å3_per_atom": 8.62, "magnetic_order": "ferromagnetic", "kind_of_order_is_decided_in_this_method": true, "net_moment_μB_per_formula_unit": 6.0, "formation_energy_with_spin_orbit_eV_per_atom": -2.654, "band_gap_with_spin_orbit_eV": 0.0, "states_at_fermi_level_with_spin_orbit_per_eV_per_atom": 0.28, "dimensions_of_bonding": 3, "is_polar": false, "nearest_neighbours_Å": {"B–O": 1.43, "Cm–O": 2.35}, "neighbours": {"Cm": "10 O (8 at 2.35 to 2.56 and 2 at 2.99 Å) [2 more O at 3.36 Å]", "B1 and B2": "4 O at 1.43 to 1.53 Å", "O1": "1 B at 1.45 Å and 3 Cm (1 at 2.35, 1 at 2.36 and 1 at 2.99 Å)", "O2 and O3": "2 B at 1.43 to 1.45 Å (122 to 133° apart) and 1 Cm at 2.51 to 2.56 Å", "O4": "3 B (1 at 1.49, 1 at 1.52 and 1 at 1.53 Å)"}, "shortest_distances_of_other_pairs_Å": {"Cm–B": 3.0, "Cm–Cm": 3.91}, "lowest_mixture_of_other_formulas": [{"formula": "CmB3O6", "space_group": "Pnma", "share_of_atoms": 0.769, "formation_energy_eV_per_atom": -2.915, "structure_is_by_analogy": true}, {"formula": "B2O3", "space_group": "P3_121", "share_of_atoms": 0.192, "formation_energy_eV_per_atom": -2.544, "structure_is_from": "the Materials Project"}, {"formula": "O2", "space_group": "C2/m", "share_of_atoms": 0.038, "formation_energy_eV_per_atom": -0.028, "structure_is_from": "the Materials Project"}], "energy_above_that_mixture_meV_per_atom": 81}, "notes_on_the_results": {"notes": ["Through its 10 O, Cm shares edges with 6 Cm and 4 B, and corners with 6 B. Through its 4 O, B1 shares edges with 2 Cm, and corners with 1 Cm and 4 B (B–O–B 116 to 133°). Through its 4 O, B2 shares corners with 2 Cm and 6 B (B–O–B 116 to 133°).", "The formation energy is relative to antiferromagnetic distorted double hcp Cm, α-rhombohedral B and O₂ molecules.", "The relaxed crystal is itself among the listed phases, one built by analogy with a form of ThB₄O₈.", "Its Fermi level lies about 0.3 eV below a gap of about 3.4 eV, with 2 holes between them for every 26 atoms. r²SCAN puts the filled 5f levels of curium too high and the empty ones too low, which can close a gap, and then makes its magnetic order unreliable. Such salts are usually insulators, so the real crystal may well have a gap."]}, "run_times": {"relaxation_and_ground_state": ["r²SCAN single point, 17 runs (spin-polarised): from 21 s (26 atoms, 48 k-points) to 12 min (104 atoms, 120 k-points) on 16 vCPUs (Intel Xeon), summing to 42 min.", "r²SCAN relaxation, 3 runs (spin-polarised): from 5.2 min (26 atoms, 200 k-points, 9 steps) to 21 min (104 atoms, 40 k-points, 8 steps) on 16 vCPUs (Intel Xeon), summing to 42 min.", "r²SCAN single point with band energies, 2 runs (26 atoms, 480 k-points, spin-polarised): 67 s (bands at 20 k-points) and 2.5 min (bands at 282 k-points) on 16 vCPUs.", "r²SCAN single point with density of states (26 atoms, 80 k-points, 640-point k-mesh for the density of states, spin-polarised): 73 s on 16 vCPUs (Intel Xeon).", "r²SCAN+SOC single point with density of states (26 atoms, 80 k-points, 640-point k-mesh for the density of states): 6.0 min on 16 vCPUs (Intel Xeon).", "Together these used 25 vCPU-hours."]}}